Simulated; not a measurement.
{"title": "First ligand exchange, on aminated monoclinic HfO₂(001), with 3.8 bridging NH₂ and 3.8 bridging OH per nm²: TiCl₄ binds at N–H and loses Cl as HCl", "sort": "first ligand exchange", "process": "Steps of this sort occur in a precursor's half-cycle of atomic layer deposition. These molecules and this surface are one of many combinations that were calculated for comparison, and need not be a working process.", "equation": "N–H* + TiCl₄ → N–TiCl₃* + HCl", "notation": "A star marks what is bound to the surface.", "surface": "aminated monoclinic HfO₂(001), with 3.8 bridging NH₂ and 3.8 bridging OH per nm²", "molecules": ["TiCl₄, titanium tetrachloride", "HCl, hydrogen chloride"], "series": [{"series": "on several surfaces: TiCl₄ binds at X–H and loses Cl as HCl", "what_changes": "the surface", "here": "aminated monoclinic HfO₂(001), with 3.8 bridging NH₂ and 3.8 bridging OH per nm²"}, {"series": "on aminated monoclinic HfO₂(001), with 3.8 bridging NH₂ and 3.8 bridging OH per nm²: MCl₄ binds at N–H and loses Cl as HCl", "what_changes": "the central atom M", "here": "Ti"}, {"series": "on aminated monoclinic HfO₂(001), with 3.8 bridging NH₂ and 3.8 bridging OH per nm²: TiL₄ binds at N–H and loses L as HL", "what_changes": "the ligand L", "here": "Cl"}], "method": {"slab": "The slab was cut from the bulk crystal, with 4 trilayers, of which the lowest is held. NH₃ was split on it, at places that were sought with the learned potential PET-MAD and ranked in r²SCAN+rVV10. Its back has the same ending, which is held too. The cell has r²SCAN+rVV10's own lattice constants. For this record DFT relaxed all but the 40 held atoms of the slab's 128 (Hf₃₂N₈H₂₄O₆₄), in a periodic cell of 10.18 by 10.37 Å at 90° (1.06 nm²) that is 30 Å high. Any DFT that went into making the slab beforehand, as for its lattice constants, was done in our DFT code, another plane-wave PAW code.", "dft": "Plane-wave PAW DFT in VASP 6.6.1, with a cutoff of 500 eV, the Γ point alone, Gaussian smearing of 0.01 eV and a dipole correction. Each gas is one molecule in a box, at the same cutoff. The PAW datasets are VASP's Cl_h, H_GW, Hf_sv_GW, N_GW_new, O_GW_new and Ti_sv_GW, whose projectors are applied in real space on slabs. Structures were converged on r²SCAN+rVV10's own forces, to 0.03 eV/Å unless a doubt says otherwise, by our optimiser, in which a learned potential only chooses the next point. Each energy is then a single point from a fresh start, with its total moment held at a whole number. Where a closed shell on a slab had orbitals that polarise easily, or a narrow gap, a start with opposed moments was tried too, and a triplet if that won, if the gap was narrow or, in r²SCAN+rVV10, if one atom had filled and empty levels close together. A molecule with a small gap was tried at other total moments. Other methods began from r²SCAN+rVV10's moments, and on a slab kept an open shell's total. The lowest state is given, and that search can miss a lower one. The values in HSE06-D3(BJ), rev-vdW-DF2 and RPBE are such single points on r²SCAN+rVV10's structures, and not those methods' own minima or saddles. RPBE has no dispersion term, so can put a state that dispersion binds, as it does a large adsorbed molecule, far too high. Short launches in RPBE start each run, seed its spins, and print the charges of r²SCAN+rVV10's orbitals, which they then hold still. Their energies and forces, of which VASP can warn, aren't used.", "search": "Paths were searched with the potential PET-MAD (PET-MAD-S 1.6, learned from r²SCAN without spin), with D3(BJ) added. From 2 choices of reacting atoms it relaxed 220 poses with the bonds half made, tried to climb from 10 of them to saddles, and drove the bonds from 20 other starts, and found 18 paths, repeats included. A second learned potential made 115 further searches for saddles and relaxed 200 poses of the adsorbed gas. 4 of the lowest paths were then tried in DFT. The record gives one that runs downhill from the gas if there is one, and otherwise the lowest, preferring those without side reactions. A lower path, or another reaction altogether, may exist. Any barrier between the gas and the path's start wasn't searched for in DFT.", "zero_point_terms": "They are harmonic, from the vibrations of 10 atoms at and around the reacting bonds, with all the others held. Each is for r²SCAN+rVV10's own states, and needn't suit a method whose value is between others. DFT's are from central differences of 0.03 Å, which soften the turning of an X–H, so that a free H₂'s or HF's reads up to about 200i cm⁻¹. "}, "known_errors": ["This sort of step missed our check against measurements. Against 4 measured apparent activation energies, of silanes with silica's OH and of water with Al–CH₃, with zero-point terms added, r²SCAN+rVV10 was off by 0.27 eV on average (31% of their mean size), and too low in 2. On the same structures the error was 0.26 eV (30%) in HSE06-D3(BJ), 0.28 eV (33%) in rev-vdW-DF2, 0.48 eV (56%) in RPBE. Of 5 differences over 0.3 eV between those cases, r²SCAN+rVV10 had the right sign in 3, and was off by 0.45 eV (55%) on average. One reference was measured in supercritical CO₂, and one is our slope through two measured rates. No barrier of a metal precursor, or on a nitride, was checked. As a rough test of energies, one molecule's ligand exchanges in r²SCAN+rVV10 released this share of a whole cycle's measured heat, which includes the film's condensation: 72% for Al₂O₃. These checks, and any counts of repeated searches, are from calculations in our DFT code, another code. On our DFT code's structures for 81 cases, VASP's barriers and energies differed from that code's by a mean 0.016 eV in r²SCAN+rVV10 (1.4% of their mean size), by 0.009 eV or less in HSE06-D3(BJ) and RPBE (under 1%), and by 0.031 eV in rev-vdW-DF2 (3%). In the 38 quickest of 64 cases that were repeated whole, r²SCAN+rVV10's values differed by a median 0.013 eV (1%). But three of those searches ended with another path or site, and had values up to fourfold, or 1.5 eV, apart.", "In 97 random steps of this kind, searched with one potential, a second search with twice the tries found a path more than 0.1 eV lower, or one with no barrier, in 16, where barriers averaged 0.9 eV. Three slower ones hadn't ended, and neither search can find a mechanism that wasn't among its routes.", "In our DFT code, a finer k-mesh moved barriers and reaction energies by under 0.01 eV on average (under 1%), and by 0.17 eV at most.", "Energies are electronic ones, extrapolated to no smearing, with no zero-point, thermal or entropy terms and no spin–orbit coupling. They hold for this slab and coverage, and the slab's size wasn't varied for this case."], "doubts": ["Some of these results are doubtful; see the notes after them."], "reacting_bonds": {"site_and_mechanism": "at an NH₂ bonded to two Hf, with that group's own hydrogen", "bonds_to_form": ["H126–Cl131", "Ti129–N117"], "bonds_to_break": ["N117–H126"], "bonds_free_to_break_or_stay": ["Ti129–Cl131"]}, "outcome": "No saddle was found. The path rose to a shallow minimum 1.23 eV above its start. So as far as it was followed, the step needs only the rise to the path's end. The rest of the way to the gas wasn't calculated.", "values": [{"quantity": "rise with no saddle", "definition": "The energy of the path's end less that of the adsorbed complex. r²SCAN+rVV10 found no saddle on the way. The other methods didn't test for one.", "eV": null}, {"quantity": "largest rise", "definition": "Each method's own largest rise from one state to a later one, between the reactants and the products, among the states that it calculated. In r²SCAN+rVV10 it's from the adsorbed complex to the path's end.", "eV": null}, {"quantity": "adsorption energy", "definition": "The energy of the adsorbed complex less that of the reactants apart. It's negative where the gas binds, before it reacts. Places near the reacting sites were searched, and DFT also began from the lowest pose of a separate search over the whole face.", "eV": {"r²SCAN+rVV10": -1.95, "HSE06-D3(BJ)": -2.21, "rev-vdW-DF2": -1.59, "RPBE": 0.09}, "agreement": "The slab's 3 methods with dispersion agree on the sign, and span 0.62 eV, or 32% of r²SCAN+rVV10's value. RPBE, without dispersion, has the opposite sign to r²SCAN+rVV10.", "zero_point_term_to_add_eV": {"r²SCAN+rVV10": 0.03}}, {"quantity": "reaction energy", "definition": "The energy of the products apart less that of the reactants apart. It's negative where the step releases energy. The surface after was relaxed from this path's end, and may not be in its lowest form.", "eV": {"r²SCAN+rVV10": 0.24, "HSE06-D3(BJ)": -0.04, "rev-vdW-DF2": 0.41, "RPBE": 1.48}, "agreement": "The slab's 3 methods with dispersion disagree on the sign, and span 0.45 eV, or 187% of r²SCAN+rVV10's value. RPBE, without dispersion, has the same sign as r²SCAN+rVV10.", "zero_point_term_to_add_eV": {"r²SCAN+rVV10": -0.15}}, {"quantity": "reaction energy to the lowest product found", "definition": "The same equation's energy, to the lowest product of a separate search over sites and conformers, which a learned potential proposed and DFT relaxed. No path to that product was calculated. This case's series take this value. Its route or site, before it relaxed: at an NH₂ bonded to two Hf, with that group's own hydrogen. In it N117 is bonded to H121, Ti129, Hf101 and Hf98; Ti129 is bonded to N117, O114, Cl132, O106, Cl133 and Cl131.", "eV": {"HSE06-D3(BJ)": -1.05, "rev-vdW-DF2": -0.44, "RPBE": 0.82}}, {"quantity": "reaction energy before anything leaves", "definition": "The energy of the path's end less that of the reactants apart.", "eV": null}, {"quantity": "desorption energy of what leaves", "definition": "The energy of the products apart less that of the path's end. It includes the surface's relaxation afterwards, and no barrier to it was searched for.", "eV": null}], "notes": ["HSE06-D3(BJ)'s exact exchange is on VASP's coarser grid (PRECFOCK = Fast). "], "states": {"about": "All of these are r²SCAN+rVV10's, unless a key names another method. An atom's number is its place in the cell, and a bonded neighbour is any atom within about 1.3 times the sum of the covalent radii, which at a saddle can be a mere contact. Energies count from the surface before the step, with any arriving gas far away. Stiff vibrations are the harmonic ones above 1300 cm⁻¹, of the atoms around the reacting bonds alone. A slab's gap and edges are those of the whole thin slab at its k-points, surface states and underside included, so they aren't the material's own. Where a molecule has no bound empty level, its LUMO is a state of its box. The dipole is the whole cell's, and is positive where its positive end is on top. Bader's charges are from VASP's smooth valence density, in basins that critic2 found, and in tests lay up to 0.23 e from those of our DFT code (about 6% of Si's, and 10% of H's). ", "in_order": [{"state": "the surface before the step", "is": "a minimum", "lengths_Å": {"N117–H126": 1.01}, "stiff_vibrations_per_cm": [1555, 3476, 3558], "bonded_neighbours_Å": {"N117": "H121 1.01, H126 1.01, Hf101 2.20, Hf98 2.30", "H126": "N117 1.01"}, "bader_charges_e": {"N117": -1.43, "H126": 0.43}, "gap_eV": {"r²SCAN+rVV10": 4.23, "HSE06-D3(BJ)": 5.33}, "band_edges_from_the_vacuum_eV": {"r²SCAN+rVV10": {"highest_filled": -6.02, "lowest_empty": -1.79}, "HSE06-D3(BJ)": {"highest_filled": -6.71, "lowest_empty": -1.38}}, "dipole_e_Å": -0.01}, {"state": "the arriving gas", "is": "a molecule of TiCl₄", "lengths_Å": {"Ti129–Cl131": 2.17}, "bonded_neighbours_Å": {"Ti129": "Cl133 2.17, Cl132 2.17, Cl130 2.17, Cl131 2.17", "Cl131": "Ti129 2.17"}, "bader_charges_e": {"Ti129": 2.01, "Cl131": -0.5}, "homo_lumo_gap_eV": {"r²SCAN+rVV10": 4.08, "HSE06-D3(BJ)": 5.12}}, {"state": "the adsorbed complex", "is": "a minimum off the path, the lowest that was found with the gas whole, which may lie at another site", "energy_eV": -1.95, "lengths_Å": {"Ti129–Cl131": 2.37, "Ti129–O116": 1.88, "Cl133–Hf102": 2.83}, "stiff_vibrations_per_cm": [1559, 3467, 3545], "bonded_neighbours_Å": {"Hf102": "O94 2.06, O91 2.07, O106 2.08, O116 2.13, O86 2.21, N119 2.19, Cl133 2.83", "O116": "Ti129 1.88, Hf102 2.13, Hf99 2.18", "Ti129": "O116 1.88, Cl130 2.21, Cl132 2.21, Cl131 2.37, Cl133 2.39", "Cl131": "Ti129 2.37, Hf101 2.96", "Cl133": "Ti129 2.39, Hf102 2.83"}, "bader_charges_e": {"Hf102": 2.61, "O116": -1.25, "Ti129": 2.11, "Cl131": -0.63, "Cl133": -0.64, "sum over the atoms from the gas": -0.2}, "gap_eV": {"r²SCAN+rVV10": 2.13, "HSE06-D3(BJ)": 3.29}, "dipole_e_Å": -0.62, "other_bonds_since_the_reactants": "Hf101–Cl131, Hf102–Cl133 and O116–Ti129 formed"}, {"state": "the path's start", "is": "a minimum", "energy_eV": -0.53, "lengths_Å": {"H126–Cl131": 2.67, "Ti129–N117": 3.49, "N117–H126": 1.01, "Ti129–Cl131": 2.18}}, {"state": "the path's end", "is": "a minimum", "lengths_Å": {"H126–Cl131": 1.32, "Ti129–N117": 1.88, "N117–H126": 1.98, "Ti129–Cl131": 2.75}, "stiff_vibrations_per_cm": [2465, 3064], "bonded_neighbours_Å": {"N117": "H121 1.04, Ti129 1.88, Hf101 2.25, Hf98 2.56", "H126": "Cl131 1.32", "Ti129": "N117 1.88, O107 2.01, Cl133 2.30, Cl132 2.37, Cl130 2.38, Cl131 2.75", "Cl131": "H126 1.32, Ti129 2.75"}, "bader_charges_e": {"N117": -1.51, "H126": 0.39, "Ti129": 2.1, "Cl131": -0.38}, "gap_eV": {"r²SCAN+rVV10": 2.36, "HSE06-D3(BJ)": 3.58}, "other_bonds_since_the_reactants": "Hf101–Cl132, Hf104–Cl130 and O107–Ti129 formed"}, {"state": "the surface after the step", "is": "a minimum", "lengths_Å": {"Ti129–N117": 1.8}, "stiff_vibrations_per_cm": [3379], "bonded_neighbours_Å": {"N117": "H121 1.03, Ti129 1.80, Hf101 2.32, Hf98 2.39", "Ti129": "N117 1.80, O107 2.19, Cl133 2.22, Cl130 2.28, Cl132 2.38"}, "bader_charges_e": {"N117": -1.38, "Ti129": 2.04}, "gap_eV": {"r²SCAN+rVV10": 2.74, "HSE06-D3(BJ)": 3.97}, "band_edges_from_the_vacuum_eV": {"r²SCAN+rVV10": {"highest_filled": -6.99, "lowest_empty": -4.25}, "HSE06-D3(BJ)": {"highest_filled": -7.69, "lowest_empty": -3.73}}, "dipole_e_Å": -0.57, "other_bonds_since_the_reactants": "Hf101–Cl132, Hf104–Cl130 and O107–Ti129 formed"}, {"state": "the leaving gas", "is": "a molecule of HCl", "lengths_Å": {"H126–Cl131": 1.28}, "stiff_vibrations_per_cm": [2977], "bonded_neighbours_Å": {"H126": "Cl131 1.28", "Cl131": "H126 1.28"}, "bader_charges_e": {"H126": 0.3, "Cl131": -0.3}, "homo_lumo_gap_eV": {"r²SCAN+rVV10": 7.79, "HSE06-D3(BJ)": 8.31}}]}, "structures": {"about": "Positions in Å of the reacting groups and the atoms that hold them, with the vacuum along +z. The slab is periodic in its plane, so two bonded atoms may be printed a cell apart. The minima and saddles are r²SCAN+rVV10's.", "the path's start": "Hf98 6.76 7.95 15.96; Hf101 8.83 10.59 16.23; Hf104 8.83 5.40 16.21; O107 10.70 9.64 16.64; N117 8.06 9.01 17.55; H121 8.68 8.26 17.86; H126 7.47 9.26 18.34; Ti129 9.64 9.79 20.56; Cl130 10.56 7.97 19.79; Cl131 7.53 9.51 20.99; Cl132 10.01 11.52 19.28; Cl133 10.62 10.23 22.45", "the path's end": "Hf98 6.70 7.96 15.89; Hf101 8.76 10.64 16.34; Hf104 8.84 5.45 16.32; O107 10.71 9.51 17.00; N117 8.19 8.96 17.72; H121 7.98 7.96 17.87; H126 7.41 9.26 19.51; Ti129 9.79 9.02 18.71; Cl130 9.91 6.65 18.72; Cl131 7.90 9.03 20.71; Cl132 9.64 11.38 18.84; Cl133 11.38 9.02 20.38"}, "notes_on_the_results": {"doubts": ["The products apart lie below the path's end, so the surface or the molecule has rearranged, and the desorption energy is no plain binding energy.", "Another proposed path, which might be lower, came to nothing in DFT. The path has a hump, at which no saddle was found.", "DFT gives the path's end an imaginary vibration, of 229i cm⁻¹, so it may be no true minimum."]}, "run_times": ["search for the step's paths with the learned potential PET-MAD and D3(BJ) (133 atoms): 6,569 s on 16 vCPUs (AMD EPYC).", "first guesses at the step's saddles with the learned potential PET-MAD and D3(BJ) (133 atoms): 320 s on 16 vCPUs (AMD EPYC).", "searches for saddles and their ends with a learned potential, and not DFT, 3 runs (133 atoms): 3 to 260 s each on one shared H100.", "turning groups about their bonds, with no energies: 2 s on 4 vCPUs (Intel Xeon).", "relaxations with a learned potential, and not DFT, 2 runs (131 to 133 atoms): 29 to 34 s each on one shared H100.", "checks of the proposed structures with the learned potential PET-MAD and D3(BJ), 2 runs (133 atoms): 38 to 209 s each on 8 vCPUs (AMD EPYC).", "r²SCAN+rVV10 relaxation in VASP, with the learned potential PET-MAD choosing the steps, 10 runs (128 to 133 atoms): 377 to 2,520 s each on 32 vCPUs (AMD EPYC, Intel Xeon).", "r²SCAN+rVV10 single point in VASP, after a rough start in RPBE, 12 runs (128 to 133 atoms): 328 to 1,561 s each on 32 vCPUs (AMD EPYC, Intel Xeon).", "r²SCAN+rVV10 relaxation of a molecule in VASP, with the learned potential PET-MAD choosing the steps, 2 runs (2 to 5 atoms): 61 to 191 s each on 8 vCPUs (AMD EPYC).", "r²SCAN+rVV10 single point of a molecule in VASP, after a rough start in RPBE, 2 runs (2 to 5 atoms): 98 to 210 s each on 8 vCPUs (AMD EPYC).", "r²SCAN+rVV10 search for saddles and their ends in VASP, with the learned potential PET-MAD choosing the steps (133 atoms): 83,672 s on 32 vCPUs (AMD EPYC).", "search for the lowest product with the learned potential PET-MAD and D3(BJ) (133 atoms): 413 s on 16 vCPUs (AMD EPYC).", "relaxations with the learned potential PET-MAD and D3(BJ) (131 atoms): 88 s on 16 vCPUs (AMD EPYC).", "rev-vdW-DF2 single point in VASP, after a rough start in RPBE, 5 runs (128 to 133 atoms): 348 to 986 s each on 16 vCPUs (AMD EPYC, Intel Xeon).", "RPBE single point in VASP, after a rough start in RPBE, 5 runs (128 to 133 atoms): 219 to 609 s each on 16 vCPUs (Intel Xeon).", "HSE06-D3(BJ) single point in VASP, after a rough start in RPBE, 5 runs (128 to 133 atoms): 825 to 11,090 s each on 32 vCPUs (AMD EPYC, Intel Xeon).", "rev-vdW-DF2 single point of a molecule in VASP, after a rough start in RPBE, 2 runs (2 to 5 atoms): 33 to 841 s each on 8 vCPUs (AMD EPYC, Intel Xeon).", "RPBE single point of a molecule in VASP, after a rough start in RPBE, 2 runs (2 to 5 atoms): 13 to 155 s each on 8 vCPUs (AMD EPYC, Intel Xeon).", "HSE06-D3(BJ) single point of a molecule in VASP, after a rough start in RPBE, 2 runs (2 to 5 atoms): 19 to 67 s each on 8 vCPUs (AMD EPYC, Intel Xeon).", "r²SCAN+rVV10 force constants by finite differences in VASP, 4 runs (128 to 133 atoms): 2,925 to 8,975 s each on 32 vCPUs (AMD EPYC, Intel Xeon).", "r²SCAN+rVV10 force constants by finite differences in VASP, 2 runs (2 to 5 atoms): 225 to 1,065 s each on 8 vCPUs (Intel Xeon)."]}